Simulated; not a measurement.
{"formula": "ZnGeP2", "space_group": "I-42d", "property": "the optical frequencies, with the atoms that move in each", "method": {"name": "lattice dynamics at Γ, starting from the crystal as relaxed in BLYP", "program": "our DFT code", "run_in": "BLYP", "as_run": ["Our DFT code calculated the vibrations at Γ by perturbation theory in BLYP, for the relaxed crystal."], "in_general": "The harmonic frequencies at the zone centre of the primitive cell are calculated in the ground state's own method and magnetic order, for a metal or an insulator. They leave out the longitudinal shift, anharmonicity and the rest of the zone, so they can't show that a crystal is stable. Against 15 or more crystals' measurements, r²SCAN's and HSE06's highest frequency was typically 2 or 3% off, more if soft. Our DFT code gives the force constants, or VASP the forces on displaced atoms, from which our own scripts take them. The scripts impose the crystal's symmetry and the acoustic sum rule, and find the modes."}, "notes": ["Our DFT code calculated the vibrations at Γ by perturbation theory in BLYP, for the relaxed crystal."], "structure": {"cell": {"a": 5.601, "c": 11.053}, "sites": [["Zn", "4a", 0, 0, 0], ["Ge", "4b", 0, 0, 0.5], ["P", "8d", 0.254, 0.25, 0.125]], "relaxed_in": "BLYP", "starting_structure": "a measured one from the Crystallography Open Database"}, "values": {"lowest_optical_vibration_at_Γ_in_cm⁻¹": 98, "highest_vibration_at_Γ_without_the_longitudinal_shift_in_cm⁻¹": 347}, "notes_on_the_results": {"notes": ["Optical vibrations at Γ in cm⁻¹, each with the element that has the largest share of its kinetic energy: 98 (×2, 68% Zn), 113 (51% Zn), 115 (69% Zn), 135 (×2, 53% Ge), 183 (×2, 49% Zn), 224 (70% Ge), 288 (100% P), 290 (100% P), 293 (×2, 84% P), 309 (74% P), 321 (×2, 78% P), 322 (100% P), 332 (×2, 70% P), 341 (89% P), 347 (84% P). In a polar crystal these are the transverse frequencies.", "Each element's frequency in cm⁻¹, if one of its atoms moved in every primitive cell, all in step, with the other atoms held, as a root mean square over sites and directions: Zn 154, Ge 199 and P 291. The root mean square of all the frequencies at Γ, with the three acoustic ones as zero, is 241 cm⁻¹."]}, "run_times": {"this_calculation": ["Our DFT code, BLYP DFPT Γ-point phonons with their ground state (8 atoms, 245 k-points): 92 s on 16 vCPUs (Intel Xeon)."]}}